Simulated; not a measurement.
{"formula": "NiNpCl6", "space_group": "P-31m", "property": "band gap", "method": {"name": "HSE06, without phonons or spin–orbit coupling", "program": "dft", "known_error": "We have no test on such magnets, and in our tests on four magnetic dioxides of actinides HSE06 missed the measured gap by 0.3 eV on average."}, "notes": ["Whether the gap is direct is judged in the zone of the magnetic cell, which is twice as large as the crystal's primitive cell and folds its bands.", "Excitations within a partly filled d shell can absorb light far below this gap.", "HSE06 with spin–orbit coupling isn't set up here for magnets.", "Spin–orbit coupling, which is left out, splits a partly filled f shell, and may change this gap markedly.", "The remaining notes are on the crystal's structure and ground state.", "A partly filled 5f shell has several states in r²SCAN, and a calculation can end in one that is up to 0.1 eV per atom above the lowest, with another gap and another ranking of the magnetic orders.", "The ground state's moments on neptunium are the spins alone, without the orbital moments that spin–orbit coupling brings. The real moments on neptunium, and their order, may be quite different, or they may vanish.", "r²SCAN puts the filled 5f levels of neptunium too high and the empty ones too low, so the real gap may be much wider than r²SCAN's, as it was by 1.5 to 2 eV in our tests of three dioxides.", "r²SCAN+U+rVV10 can choose the wrong magnetic order, or give one to a crystal that really has none."], "caution": "The crystal's structure or ground state is in some doubt; see the notes after the results.", "structure": {"cell": {"a": 6.232, "c": 6.347}, "sites": [["Ni", "1a", 0, 0, 0], ["Np", "1b", 0, 0, 0.5], ["Cl", "6k", 0.3132, 0, 0.2273]], "relaxed_in": "r²SCAN+U+rVV10 (U = 2.4 eV on Ni)", "starting_structure": "a calculated one from the Alexandria database"}, "values": {"band_gap_eV": 3.38, "gap_type": "indirect", "least_direct_gap_eV": 3.42, "band_gap_with_spin_orbit_eV": null, "sizes_of_the_largest_moments_within_atomic_spheres_μB": {"Np": 2.87, "Ni": 1.67}}, "ground_state": {"method": "r²SCAN+U+rVV10", "program": "dft", "energy_above_hull_meV_per_atom": 64, "band_gap_eV": 1.65, "magnetic_order": "antiferromagnetic", "kind_of_order_is_decided_in_this_method": false}, "notes_on_the_results": {"notes": ["The remaining notes are on the crystal's structure and ground state.", "The crystal's relaxation began in space group C2/m with 8 atoms in the primitive cell, and ended within 0.03 Å of the higher symmetry of space group P-31m.", "The magnetic order is undecided, since the lowest states are too close to rank with confidence."]}, "run_times": {"this_property": ["HSE06 single point with band energies, 2 runs (16 atoms, 18 k-points, bands at 6 k-points, spin-polarised): 9.2 to 41 min each on 16 vCPUs (Intel Xeon).", "PBEsol+U single point, 2 runs (16 atoms, 8 k-points, spin-polarised): 13 s to 4.4 min each on 4 vCPUs (Intel Xeon).", "PBEsol+U search for the lowest filling of the orbitals (16 atoms, 8 k-points, spin-polarised, light settings): 7.6 min on 4 vCPUs (Intel Xeon).", "Together these used 14 vCPU-hours."]}}